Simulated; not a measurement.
{"formula": "PdSO4", "space_group": "C2/c", "property": "refractive index and optical absorption", "method": {"name": "r²SCAN by independent particles, moved to HSE06's gap, without excitons, local fields, phonons or spin–orbit coupling", "program": "dft", "known_error": "In our tests on 54 crystals with direct gaps over 1.2 eV, it missed the refractive index measured below the gap by 3% on average, while Abbe numbers were about a quarter too high, and absorption near the edge was often only half the measured."}, "notes": ["If this gap lies between the filled and the empty d levels of Pd, excitations within that shell can absorb light far below it.", "The onsets share the error of HSE06's gap. We have no test on such crystals, and in our tests on nine compounds of Pd, Pt or Ir without moments, none an oxide, fluoride or chloride, HSE06 missed the measured gap by 0.3 eV on average, either way.", "Coordinates of k are in the reciprocal axes of the conventional cell.", "The remaining notes are on the crystal's structure and ground state.", "In our tests on compounds of Rh, Ir, Pd, Pt or Au with oxygen or a halogen, the gap in r²SCAN was typically 30 to 50% narrower than HSE06's, which may itself be too wide."], "caution": "Some of these results are doubtful; see the notes after them.", "values": {"refractive_index_at_long_wavelengths": 1.86, "electronic_permittivity": 3.46, "refractive_index_at_589_nm": 1.93, "refractive_index_at_589_nm_by_polarisation": {"along b": 1.88, "at 33° from a": 1.88, "at 24° from c": 2.03}, "birefringence_at_long_wavelengths": 0.139, "birefringence_at_589_nm": 0.153, "abbe_number": 14, "onset_of_direct_absorption_at_1_per_μm_eV": 3.33, "onset_above_band_gap_eV": 0.17, "onset_of_direct_absorption_at_10_per_μm_eV": 3.6, "direct_absorption_at_589_nm_per_μm": 0, "efficiency_of_an_ideal_solar_cell_0.5_μm_thick_by_direct_absorption_percent": 2.1}, "structure": {"cell": {"a": 7.476, "b": 6.01, "c": 7.693, "beta": 99.64}, "sites": [["Pd", "4c", 0.25, 0.25, 0], ["S", "4e", 0, 0.078, 0.25], ["O", "8f", 0.0135, 0.2176, 0.0933], ["O", "8f", 0.1681, 0.0578, 0.7856]], "relaxed_in": "r²SCAN", "starting_structure": "a calculated one from the Materials Project"}, "ground_state": {"method": "r²SCAN", "program": "dft", "energy_above_hull_meV_per_atom": 9, "magnetic_order": "none"}, "notes_on_the_results": {"notes": ["Every transition is moved up by 1.69 eV, which makes the least direct gap 3.16 eV, as in HSE06. That is also its band gap.", "The transition across r²SCAN's least direct gap, at the zone-boundary point k = (1, 0, 0), is forbidden or nearly so: its Kane energy 2|p|²/m is under 0.01 eV. The first transition at that point whose mean Kane energy is 1 eV or more lies 2.34 eV higher.", "Some polarisation reaches 1 per μm at 3.29 eV, and at 3.55 eV all of them do, a spread of 0.27 eV.", "Up to 10 eV, the mean ε₂, smoothed, has 5 peaks, of which the lowest in energy and the most prominent are 3.4 at 3.8 eV, 5.1 at 6.0 eV, 2.4 at 7.3 eV and 1.6 at 9.0 eV.", "Sunlight (AM1.5G) offers 1.2 mA/cm² above the band gap of 3.16 eV, of which a film 500 nm thick on a mirror, with no reflection at its front, absorbs 0.8. With only the radiative loss of a perfect absorber with that gap, a film's efficiency would be 2.1%. That is as uncertain as the absorption near the edge.", "The shift exceeds the gap that it corrects, so the strength of the absorption near the edge is uncertain.", "The remaining notes are on the crystal's structure and ground state.", "The crystal lies 9 meV per atom above another structure of this formula, one from OQMD in space group P4_2/m."]}, "run_times": {"this_property": ["HSE06 single point (12 atoms, 108 k-points): 34 s on 16 vCPUs (AMD EPYC).", "r²SCAN single point with independent-particle optics, 2 runs (12 atoms, 108 k-points): 9 s (1 k-point for the optics, 27 empty bands) and 2.4 min (47 empty bands) on 4 vCPUs (AMD EPYC).", "Together these used 19 vCPU-minutes."]}}